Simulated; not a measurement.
{"formula": "GaAl7N8", "space_group": "Cm", "property": "a dopant's or impurity's charge states, levels and formation energy", "of": {"defect": "Ce on Al's site", "site": ["Al", "4b", 0.3348, 0.2494, 0.1681]}, "series": ["Guests on Al's site in GaAl7N8 (Cm)", "Ce on Al's site in different crystals"], "results": {"r²SCAN": {"method": {"name": "r²SCAN supercell at one k-point, searched from several starting structures in PBEsol, corrected for its size, and set against HSE06's band edges, with the energies of the states that are stable or nearly so from a larger supercell of 128 atoms", "program": "VASP 6.6.1 for the supercells and the alignment of the band edges, and our DFT code for the host's permittivities, gap in HSE06 and competing phases, with our own scripts for the search, the relaxations and the size correction", "known_error": "Levels of a 4f shell weren't checked against measurement. In r²SCAN, Eu's lay 1.1 and 2.9 eV nearer the valence band, in two crystals, than an empirical model of spectra puts them. Formation energies were checked only for 8 interstitial 3d metals in Si, and were 0.43 eV (16%) from measured ones on average, and mostly too low.", "formation_energies": "They are VASP's, all lowered by 0.04 eV, which is our DFT code's difference from it on single points at a charge of +1, each with its own elements. That is because VASP's PAW files here are lighter."}, "values": {"host_band_gap_in_HSE06_eV": 5.23, "stable_charges": [1, 0, -1], "transition_levels": [{"charges": "+1/0", "above_valence_band_eV": 2.96, "below_conduction_band_eV": 2.27}, {"charges": "0/-1", "above_valence_band_eV": 5.21, "below_conduction_band_eV": 0.02}], "formation_energy_with_fermi_level_at_valence_band_top_eV": {"+1": 0.25, "0": 3.21, "-1": 8.42, "-2": 14.38}, "formation_energy_with_fermi_level_in_mid_gap_eV": 2.87, "growth_for_these_energies": {"favours_the_defect": "most", "chemical_potentials_from_elements_at_0_K_eV": {"Ce": -2.2, "Al": -2.05}, "in_equilibrium_with": ["solid AlN from the Materials Project", "solid CeN from the Materials Project"]}, "unpaired_electrons": {"+1": 0, "0": 1, "-1": 2}, "capture_of_a_carrier": {"charge_before": 0, "captures": "hole", "zero_phonon_line_eV": 2.96, "relaxation_energy_eV": 0.54, "mean_phonon_energy_meV": 83, "huang_rhys_factor": 6.5, "classical_barrier_to_nonradiative_capture_eV": 2.7, "emission_peak_if_radiative_eV": 2.42, "emission_width_at_300_K_eV": 0.52}}, "bader_charges": {"method": "Bader's partition of r²SCAN's density in our DFT code, on VASP's structures and spins, in units of e. They are usually much smaller than formal charges.", "by_the_cell's_charge": {"+1": {"guest": 2.04, "atom_that_it_replaces": 2.5, "nearest_neighbours": [{"element": "N", "count": 4, "mean_charge": -2.12, "in_the_perfect_crystal": -2.4}]}, "0": {"guest": 1.78, "atom_that_it_replaces": 2.5, "nearest_neighbours": [{"element": "N", "count": 4, "mean_charge": -2.22, "in_the_perfect_crystal": -2.4}]}, "−1": {"guest": 1.45, "atom_that_it_replaces": 2.5, "nearest_neighbours": [{"element": "N", "count": 4, "mean_charge": -2.26, "in_the_perfect_crystal": -2.4}]}}}, "second_code": {"method": "Our DFT code repeated the stable states in r²SCAN as single points on VASP's structures and spins, with its own PAW files and its own energies of the elements. It then searched each for a lower electronic state, with the spin free and the atoms held. The structures, the band edges, any change in a larger supercell and any hydrogen-like estimate are taken from the first calculation, so those aren't checked.", "levels_above_valence_band": {"(+1/0)": {"VASP_eV": 2.96, "dft_eV": 2.89, "difference_as_percent_of_the_gap": -1.2}, "(0/−1)": {"VASP_eV": 5.21, "dft_eV": 5.26, "difference_as_percent_of_the_gap": 0.9}}, "formation_energy_from_the_elements_in_mid_gap": {"VASP_eV": 2.76, "dft_eV": 2.72, "difference_as_percent": -1.5}, "search_by_charge": {"+1": "It found no state more than 0.05 eV lower.", "0": "It found no state more than 0.05 eV lower.", "−1": "It found no state more than 0.05 eV lower."}}, "g0w0": {"method": "Our DFT code ran G₀W₀ from r²SCAN, without spin–orbit coupling, on the host's own cell, with a k-mesh of 3×3×3, and on the defect's closed shells, with the supercell's 64 sites and one k-point. A closed shell's quasiparticle gives the level with the atoms held, and our own code corrects that for the cell's size, taking its charge as a point. VASP's energy of the relaxation that follows is added where an electron leaves, and subtracted where one arrives. A level that takes several electrons at once is the mean of its steps. These levels weren't converged in the cell's size or checked against measurements, and a d or f level can depend strongly on the functional from which G₀W₀ starts.", "host's_gap_eV": 5.96, "levels": {"(+1/0)": {"r²SCAN's_level_as_percent_of_HSE06's_gap": 57, "doubt": "Our DFT code warned of this quasiparticle, or it mixes several of r²SCAN's orbitals.", "G₀W₀'s_level_above_its_valence_band_eV": 2.91, "as_percent_of_its_gap": 49, "steps": [{"from_charge": 1, "to_charge": 0, "G₀W₀'s_level_with_the_atoms_held_eV": 3.38, "r²SCAN's_relaxation_energy_eV": 0.5, "change_in_a_larger_supercell_eV": 0.03}]}}}}, "HSE06": {"method": {"name": "HSE06 supercell at one k-point, with the atoms relaxed from where r²SCAN left them after a search in PBEsol, and corrected for its size, with r²SCAN's changes of energy in a larger supercell of 128 atoms", "program": "Our DFT code, after the semilocal runs in VASP 6.6.1, with our own scripts for the search, the relaxations and the size correction", "known_error": "Levels of a 4f shell weren't checked against measurement. In r²SCAN, Eu's lay 1.1 and 2.9 eV nearer the valence band, in two crystals, than an empirical model of spectra puts them."}, "values": {"host_band_gap_eV": 5.23, "stable_charges": [1, 0], "transition_levels": [{"charges": "+1/0", "above_valence_band_eV": 2.56, "below_conduction_band_eV": 2.67}], "capture_of_a_carrier": {"charge_before": 1, "captures": "electron", "zero_phonon_line_eV": 2.67, "relaxation_energy_eV": 0.72, "mean_phonon_energy_meV": 90, "huang_rhys_factor": 8.0, "classical_barrier_to_nonradiative_capture_eV": 1.33, "emission_peak_if_radiative_eV": 1.95, "emission_width_at_300_K_eV": 0.62}}}, "DD-RSH-CAM": {"method": {"name": "DD-RSH-CAM supercell at one k-point, with the atoms relaxed from where r²SCAN left them after a search in PBEsol, and corrected for its size, with r²SCAN's changes of energy in a larger supercell of 128 atoms", "program": "Our DFT code, after the semilocal runs in VASP 6.6.1, with our own scripts for the search, the relaxations and the size correction", "known_error": "Levels of a 4f shell weren't checked against measurement. In r²SCAN, Eu's lay 1.1 and 2.9 eV nearer the valence band, in two crystals, than an empirical model of spectra puts them."}, "values": {"host_band_gap_eV": 5.99, "stable_charges": [1, 0], "transition_levels": [{"charges": "+1/0", "above_valence_band_eV": 3.22, "below_conduction_band_eV": 2.77}], "capture_of_a_carrier": {"charge_before": 0, "captures": "hole", "zero_phonon_line_eV": 3.22, "relaxation_energy_eV": 0.87, "mean_phonon_energy_meV": 83, "huang_rhys_factor": 10.4, "classical_barrier_to_nonradiative_capture_eV": 1.6, "emission_peak_if_radiative_eV": 2.35, "emission_width_at_300_K_eV": 0.66}}}}, "agreement": "The functionals r²SCAN, HSE06 and DD-RSH-CAM agree that this defect can turn positive (a donor level), but not on whether it can also turn negative (an acceptor level): in r²SCAN it is stable at a charge of +1, 0 and −1; in HSE06 and DD-RSH-CAM at +1 and 0. A level counts here however deep it is, and needn't dope the crystal. The one level that can be compared is (+1/0): r²SCAN, HSE06 and DD-RSH-CAM put it 57%, 49% and 54% of the way up their gaps, and differ by 8% of the gap. These results aren't independent: the hybrids start from r²SCAN's structures and spins, or from each other's, and try no other charge, and r²SCAN takes HSE06's band edges.", "formation_energy_from_the_elements_in_mid_gap": {"about": "The guest comes from its element at 0 K, and any atom that it replaces returns to its own, so no compound limits their chemical potentials. The Fermi level is in the middle of HSE06's gap, and each method has its own lowest charge there. The elements have r²SCAN's structures and magnetic orders in each method, but for weak moments and moves worth under 0.05 eV, and any change that r²SCAN found in a larger supercell is added in each. Unless it's noted otherwise, the r²SCAN and rev-vdW-DF2 values are VASP's, shifted by our DFT code's difference from it on single points in r²SCAN. The HSE06 value comes from the same code and supercells as its levels, with no dispersion forces. The rev-vdW-DF2 value comes from single points in VASP on r²SCAN's structures and spins, at each charge within 0.5 eV of the lowest in r²SCAN. HSE06's and rev-vdW-DF2's formation energies haven't been checked against measurements. The charge in mid-gap is +1 in r²SCAN, 0 in HSE06, +1 in rev-vdW-DF2. HSE06's value rests on elemental Ce, and a hybrid is poorly suited to a metal with partly filled d bands.", "r²SCAN": {"program": "VASP, shifted towards our DFT code", "charge": 1, "energy_eV": 2.72}, "HSE06": {"program": "our DFT code", "charge": 0, "energy_eV": 2.15, "by_charge_with_fermi_level_at_valence_band_top_eV": {"+1": -0.41, "0": 2.15}}, "rev-vdW-DF2": {"program": "VASP, shifted towards our DFT code", "charge": 1, "energy_eV": 2.98}, "agreement": {"on_the_sign": "they agree", "spread_eV": 0.83, "spread_as_percent_of_the_mean_size": 32}}, "explaining_quantities": {"about": "These are for the first supercell, and the charges that came out stable, except those whose energy is only an estimate. Each functional relaxes from the last one's structure, and stops once it's predicted to gain under 8 meV more (16 in r²SCAN, after its first step), so distances may be a few hundredths of an Å off its own minimum, or still the last one's. One k-point can split bonds that should be equal, by as much as 6% for a soft centre in a narrow gap, and so a splitting of that size doesn't show a real distortion. A guest's move off its site may be false too. Orbitals are Kohn–Sham ones at the supercell's one k-point, which misses the band edges, and count from that functional's own valence-band top with no correction for the cell's charge, so they aren't transition levels. The nearest atoms needn't all be bonded.", "host_band_edges_on_r²SCAN's_structure_with_the_mean_potentials_aligned": {"r²SCAN": {"valence_band_top_eV": 0.0, "conduction_band_bottom_eV": 4.48}, "HSE06": {"valence_band_top_eV": -0.63, "conduction_band_bottom_eV": 4.59}}, "host_static_permittivity_in_r²SCAN_principal_values": [8.0, 8.0, 9.3], "r²SCAN": {"moments_and_shares": "within VASP's atomic spheres", "nearest_atoms_of_the_replaced_atom_Å": {"N": [1.89, 1.89, 1.89, 1.89]}, "by_charge": {"+1": {"nearest_atoms_Å": {"N": [2.16, 2.18, 2.19, 2.22]}, "guest_off_its_site_Å": 0.05, "largest_move_of_a_host_atom_Å": 0.31, "the_cell's_moment_μB": 0, "highest_filled_orbital": {"eV": -0.14, "percent_on_the_guest": 15}, "lowest_empty_orbital": {"eV": 1.91, "percent_on_the_guest": 99}}, "0": {"nearest_atoms_Å": {"N": [2.22, 2.23, 2.24, 2.29]}, "guest_off_its_site_Å": 0.02, "largest_move_of_a_host_atom_Å": 0.38, "the_cell's_moment_μB": 1, "moment_on_the_guest_μB": 0.85, "highest_filled_orbital": {"eV": 3.18, "percent_on_the_guest": 94}, "lowest_empty_orbital": {"eV": 3.91, "percent_on_the_guest": 98}}, "-1": {"nearest_atoms_Å": {"N": [2.26, 2.26, 2.27, 2.33]}, "guest_off_its_site_Å": 0.03, "largest_move_of_a_host_atom_Å": 0.41, "the_cell's_moment_μB": 2, "moment_on_the_guest_μB": 1.22, "highest_filled_orbital": {"eV": 4.43, "percent_on_the_guest": 90}, "lowest_empty_orbital": {"eV": 5.09, "percent_on_the_guest": 91}}}}, "HSE06": {"moments_and_shares": "Hirshfeld's and Voronoi's, in our DFT code", "nearest_atoms_of_the_replaced_atom_Å": {"N": [1.89, 1.9, 1.9, 1.9]}, "by_charge": {"+1": {"nearest_atoms_Å": {"N": [2.14, 2.16, 2.16, 2.19]}, "guest_off_its_site_Å": 0.06, "largest_move_of_a_host_atom_Å": 0.29, "the_cell's_moment_μB": 0, "highest_filled_orbital": {"eV": -0.21, "percent_on_the_guest": 6}, "lowest_empty_orbital": {"eV": 3.5, "percent_on_the_guest": 83}}, "0": {"nearest_atoms_Å": {"N": [2.23, 2.24, 2.25, 2.29]}, "guest_off_its_site_Å": 0.02, "largest_move_of_a_host_atom_Å": 0.38, "the_cell's_moment_μB": 1, "moment_on_the_guest_μB": 0.97, "highest_filled_orbital": {"eV": 2.43, "percent_on_the_guest": 93}, "lowest_empty_orbital": {"eV": 5.78, "percent_on_the_guest": 30}}}}, "DD-RSH-CAM": {"moments_and_shares": "Hirshfeld's and Voronoi's, in our DFT code", "nearest_atoms_of_the_replaced_atom_Å": {"N": [1.89, 1.89, 1.9, 1.9]}, "by_charge": {"+1": {"nearest_atoms_Å": {"N": [2.14, 2.15, 2.16, 2.18]}, "guest_off_its_site_Å": 0.06, "largest_move_of_a_host_atom_Å": 0.28, "the_cell's_moment_μB": 0, "highest_filled_orbital": {"eV": -0.25, "percent_on_the_guest": 2}, "lowest_empty_orbital": {"eV": 5.46, "percent_on_the_guest": 69}}, "0": {"nearest_atoms_Å": {"N": [2.23, 2.25, 2.25, 2.29]}, "guest_off_its_site_Å": 0.02, "largest_move_of_a_host_atom_Å": 0.39, "the_cell's_moment_μB": 1, "moment_on_the_guest_μB": 0.98, "highest_filled_orbital": {"eV": 1.29, "percent_on_the_guest": 87}, "lowest_empty_orbital": {"eV": 6.86, "percent_on_the_guest": 7}}}}}, "structure": {"host": {"relaxed_in": "r²SCAN", "relaxed_by": "our DFT code", "cell": {"a": 10.019, "b": 6.231, "c": 7.364, "beta": 132.87}, "sites": [["Ga", "2a", 0, 0, 0], ["Al", "2a", 0.0854, 0, 0.6667], ["Al", "2a", 0.5012, 0, 0.0005], ["Al", "2a", 0.5827, 0, 0.666], ["Al", "4b", 0.2511, 0.2502, 0.5008], ["Al", "4b", 0.3348, 0.2494, 0.1681], ["N", "2a", 0.3109, 0, 0.0007], ["N", "2a", 0.3929, 0, 0.6667], ["N", "2a", 0.8052, 0, 1], ["N", "2a", 0.8928, 0, 0.6602], ["N", "4b", 0.0613, 0.2506, 0.5008], ["N", "4b", 0.1471, 0.2548, 0.1709]], "starting_structure": "an ordered model of a disordered alloy, made by putting other elements into a structure from the Materials Project or the Crystallography Open Database and relaxing it with the learned potential PET-OMat"}, "defect_in_r²SCAN": {"supercell_vectors_Å": [[-5.009, -6.231, -5.396], [5.009, -6.231, 5.396], [-5.01, -6.231, 5.398]], "the_16_nearest_atoms_from_the_guest_by_charge_Å": {"+1": [["N", 0.57, 1.81, -1.05], ["N", 0.65, -1.8, -1.05], ["N", 0.65, 0.01, 2.09], ["N", -2.22, 0.05, 0.02], ["N", 2.94, -0.02, 0.01], ["Ga", 2.51, 1.63, -0.95], ["Al", 2.52, 0.01, 1.88], ["Al", 2.53, -1.62, -0.96], ["Al", -0.05, -3.19, -0.02], ["Al", -0.07, -1.57, 2.79], ["Al", -0.04, -1.61, -2.79], ["Al", -0.04, 1.61, 2.79], ["Al", -0.06, 3.22, -0.01], ["Ga", -2.65, -1.58, -0.94], ["Al", -0.07, 1.63, -2.79], ["Al", -2.66, 0.02, 1.84]], "0": [["N", 0.64, 1.84, -1.07], ["N", 0.72, -1.82, -1.07], ["N", 0.72, 0.01, 2.12], ["N", -2.29, 0.06, 0.02], ["N", 3.03, -0.02, 0.02], ["Al", 0.0, -3.16, -0.02], ["Ga", 2.54, 1.63, -0.95], ["Al", 2.56, -1.61, -0.95], ["Al", 2.56, 0.01, 1.88], ["Al", -0.02, -1.56, 2.77], ["Ga", -2.62, -1.57, -0.93], ["Al", 0.02, -1.6, -2.77], ["Al", 0.01, 1.59, 2.78], ["Al", -0.01, 3.2, -0.01], ["Al", -2.63, 0.02, 1.84], ["Al", -2.63, 1.61, -0.93]], "-1": [["N", 0.64, 1.86, -1.11], ["N", 0.74, 0.01, 2.14], ["N", 0.72, -1.84, -1.1], ["N", -2.33, 0.05, 0.02], ["N", 3.05, -0.03, 0.01], ["Al", -0.05, -1.56, 2.7], ["Al", -0.03, -3.12, 0.0], ["Al", -0.02, 1.58, 2.71], ["Ga", 2.53, 1.62, -0.95], ["Al", -0.03, 3.16, -0.01], ["Al", 2.55, -1.61, -0.96], ["Al", 2.56, 0.01, 1.87], ["Ga", -2.61, -1.57, -0.93], ["Al", 0.01, -1.61, -2.78], ["Al", -2.63, 1.6, -0.93], ["Al", -2.64, 0.01, 1.83]]}}}, "notes": {"on all the methods": ["Charges from +1 to −3 were calculated, in a supercell of 64 atoms whose images lie 9.6 Å apart. There, at one mean-value k-point, away from Γ, VASP relaxed 108 defect structures with PBEsol, and then, with r²SCAN, the best at each charge that the defect held. A relaxation stops, often at its first step in the second functional, once it is predicted to gain under 4 meV more in the first or 8 meV in the second (16 after its first step), and that gain is counted. One that runs out of steps may have up to 50 meV left. The size correction (after Kumagai and Oba) uses a static permittivity of 8.0 to 9.3 by axis. Of the structures in PBEsol, 12 began from random distortions on the reported site, at charges of +1, 0 and −1. Where PBEsol left other forms near the best there, the lowest few were relaxed in r²SCAN too. Last, five in PBEsol began from the best structure of a nearby charge. That stage found no clearly lower state that is counted. Each of three sites of Al had its own search through the charges. The numbers here are for the site Al5, on which the defect costs least in r²SCAN, to within 0.05 eV, at a charge of 0. Of the five sites that Al has, only three were calculated.", "The levels on the other sites are only for information, and are from r²SCAN's energies in the first supercell, counted from HSE06's valence-band top. On Al3 it costs 0.01 eV more in mid-gap, and has (+1/0) at 2.90 eV. On Al4 it costs 0.08 eV more in mid-gap, and has (+1/0) at 2.87 eV.", "Only the nearest neighbours are listed, so longer bonds may be left out.", "An element's sites are numbered in the order in which the structure lists them.", "Every value leaves out spin–orbit coupling, which in r²SCAN hardly changes the host's gap.", "The host was relaxed with its symmetry kept. On a coarser k-mesh that both codes took, VASP's gap with the supercell's PAW files differs from our DFT code's in HSE06 by −0.008 eV (−0.2%), and in DD-RSH-CAM by −0.045 eV (−0.7%). The conduction-band bottom is set by our DFT code's gap, so depths below it from VASP's cells would change by as much against VASP's own.", "DD-RSH-CAM's share of exact exchange comes from the electronic permittivity in r²SCAN, and wasn't made self-consistent. Fitted to the screening in the random-phase approximation on r²SCAN's bands, its inverse range is 1.44 Å⁻¹.", "The search can still miss a lower structure. In 91 settled defects of a random sample, twelve further random starting structures at each charge that they held lowered the least energy at some Fermi level by over 0.1 eV in 11, in r²SCAN's first supercell. The median of those falls was 0.4 eV (17% of the gap), and the largest 1.9 eV. Counting unstable charges too, 27 of 424 states fell by over 0.1 eV. This record's values include no such further random structures.", "To scale any error here, 0.1 eV is 1.9% of this crystal's gap in HSE06. The tests and other runs of ours that the methods' notes cite mostly used earlier builds of the programs."], "on r²SCAN": ["Aligned by the mean electrostatic potential, HSE06's valence-band top lies 0.63 eV below r²SCAN's, and its conduction-band bottom 0.11 eV above r²SCAN's, whose gap is 4.48 eV with the supercell's settings. Unless it is said below, a deep level stays put while those edges move, so its depth changes by that edge's shift.", "With r²SCAN, VASP also relaxed the states that are stable or nearly so in a larger supercell, of 128 atoms whose images lie 11.8 Å apart, and corrected them likewise. That changed their energies by +0.07 eV at +1, +0.10 eV at 0 and +0.10 eV at −1. The results include those changes, while the structures and the relaxation that follows a capture are the first cell's. Any other charge takes the change of the nearest one that was repeated. Counting from the valence-band top, the first cell alone gave (+1/0) at 2.92 eV; (0/−1) at 5.21 eV.", "At a charge of +1, it has 4 N at 2.16 to 2.22 Å, where Al had 4 N at 1.89 Å. At a charge of 0, with one unpaired electron and 90% of the atoms' spin on one Ce, it has 4 N at 2.22 to 2.29 Å, where Al had 4 N at 1.89 Å. At a charge of −1, with two unpaired electrons and 84% of the atoms' spin on one Ce, it has 4 N at 2.26 to 2.33 Å, where Al had 4 N at 1.89 Å.", "These energies put the crystal 2 meV per atom above its competing phases of other formulas, which is within the functional's error, so it is taken as level with them, which narrows the chemical potentials' range or fixes them.", "At a charge of 0 the defect can capture a hole from the valence-band top, which frees 2.96 eV. The atoms then move, by 0.9 amu^½ Å in mass-weighted distance, and give 0.54 eV to phonons, so the emission peaks at 2.42 eV. Of that relaxation, 0.23 eV is the correction for the cell's size, mostly for the ions' polarisation beyond it. The motion and its forces are only those within the cell. By the forces that set off that motion, the phonons' mean energy is 83 meV, and so the Huang–Rhys factor is 6.5. That makes the band 0.50 eV wide at half its height in the cold, and 0.52 eV at 300 K. The two states' parabolas cross 2.7 eV up, which is the classical barrier to capture without light. Any error in HSE06's gap passes into these energies. Stiff modes rule the phonons' mean energy, so the Huang–Rhys factor is a lower bound. This isn't the light of a transition within Ce's own d or f shells, which wasn't calculated. In our tests of an earlier version of this method in GaN, emission peaks were 0.15 to 0.9 eV too low, or 4 to 26% of its gap.", "Where Ce has a partly filled d or f shell, its levels are less sure, since r²SCAN misplaces such a shell. Spin–orbit coupling is left out, though it is strong in the f shell of Ce.", "With the Fermi level at the valence-band top, the formation energy is 20.40 eV at a charge of −3. By these runs that charge is never stable, and in a larger cell the defect may not keep it.", "N₂ is taken as no richer than at 1000 K and 1 bar, and all else is at 0 K.", "The supercell's shape and volume were held, and the strain around this Ce reaches its images, so the formation energies may be too high or too low.", "At a charge of −2, where it isn't stable, the last carriers may be the band's own, which only so small a cell holds near the defect. The level (0/−1) lies inside r²SCAN's own conduction band, and would leave the gap if it moved with that edge to HSE06's. The level (0/−1) lies so near the conduction-band bottom that the charge −1 may not be stable. HSE06 often makes so wide a gap too narrow, by a few tenths of an eV or, in the widest, by over 2 eV, so levels may lie further from one edge or both than is given, and one just inside the true gap may be missed. The edges' error also passes into the formation energies of charged states, and of those with a shallow or localised carrier.", "The chemical potentials rest on energies at 0 K in r²SCAN, by our DFT code, of the elements, the host and any competing phases, each relaxed within its symmetry and searched for lower magnetic states in small cells. Those phases were picked from lists of known and predicted crystals by earlier calculations and learned potentials' estimates, so one may have been missed. Unmeasured cells that seem to be only the host with a little of the guest weren't counted.", "The formation energy depends only on the difference between the two chemical potentials, and other pairs may give the same."], "on HSE06": ["Our DFT code then relaxed the perfect cell and five of the defect's structures in HSE06, on the same lattice. The perfect cell's atoms moved by up to 0.01 Å, which gained 0.01 eV, and the defect's structures were given the same moves beforehand. The valence-band top and the gap of 5.23 eV are HSE06's by our DFT code for the crystal's own cell, whose atoms were relaxed likewise, but on a k-mesh and with its symmetry kept. That hardly changed the gap.", "At each structure's end our DFT code searched for a lower electronic state, with the net spin free. The atoms were held in that search, so it can miss a state that is lower only once they have moved. For the states that count it found none more than 0.03 eV lower.", "With r²SCAN, VASP also relaxed the states that are stable or nearly so in a larger supercell, of 128 atoms whose images lie 11.8 Å apart, and corrected them likewise. That changed their energies by +0.07 eV at +1, +0.10 eV at 0 and +0.10 eV at −1. HSE06 wasn't run in that cell, and its energies at those charges are given the same changes. Any other charge takes the change of the nearest one that was repeated.", "As the Fermi level rises through the gap, the defect's charge goes from +1 to 0. (+1/0) lies 2.56 eV above the valence-band top and 2.67 eV below the conduction-band bottom. No negative state was found to be stable in the gap (though the crossing (0/−1) lies only 0.32 eV inside the conduction band).", "Counting from the valence-band top, the study from r²SCAN's energies, in the same gap, has (+1/0) at 2.96 eV; (0/−1) at 5.21 eV.", "At a charge of +1, it has 4 N at 2.14 to 2.19 Å, where Al had 4 N at 1.89 Å. At a charge of 0, with one unpaired electron and 95% of the atoms' spin on one Ce, it has 4 N at 2.23 to 2.29 Å, where Al had 4 N at 1.89 Å.", "The defect's own relaxation in HSE06 gained 0.05 eV at +1, 0.01 eV at 0, 0.08 eV at −1, 0.03 eV at −2 and 0.03 eV at −3.", "At a charge of +1 the defect can capture an electron from the conduction-band bottom, which frees 2.67 eV. The atoms then move, by 1.0 amu^½ Å in mass-weighted distance, and give 0.72 eV to phonons, so the emission peaks at 1.95 eV. Of that relaxation, 0.24 eV is the correction for the cell's size, mostly for the ions' polarisation beyond it. The motion and its forces are only those within the cell. By the forces that set off that motion, the phonons' mean energy is 90 meV, and so the Huang–Rhys factor is 8.0. That makes the band 0.60 eV wide at half its height in the cold, and 0.62 eV at 300 K. The two states' parabolas cross 1.3 eV up, which is the classical barrier to capture without light. Any error in HSE06's gap passes into these energies. Stiff modes rule the phonons' mean energy, so the Huang–Rhys factor is a lower bound. This isn't the light of a transition within Ce's own d or f shells, which wasn't calculated. This hybrid's light, as it's calculated here, wasn't checked against measurement.", "Where Ce has a partly filled d or f shell, its levels are less sure, since its starting structures and spins come from semilocal functionals, and a hybrid too can misplace such a shell. Spin–orbit coupling is left out, though it is strong in the f shell of Ce.", "HSE06 often makes so wide a gap too narrow, by a few tenths of an eV or, in the widest, by over 2 eV, so levels may lie further from one edge or both than is given, and one just inside the true gap may be missed."], "on DD-RSH-CAM": ["Our DFT code then relaxed the perfect cell and six of the defect's structures in DD-RSH-CAM, on the same lattice. The perfect cell's atoms moved by up to 0.01 Å, which gained 0.00 eV, and the defect's structures were given the same moves beforehand. The valence-band top and the gap of 5.99 eV are DD-RSH-CAM's by our DFT code for the crystal's own cell, whose atoms were relaxed likewise, but on a k-mesh and with its symmetry kept. That hardly changed the gap. DD-RSH-CAM's share of exact exchange falls from 100% at short range to 23% at long range, which is the inverse of the crystal's electronic permittivity, and is half way between at 0.3 Å.", "At each structure's end our DFT code searched for a lower electronic state, with the net spin free. The atoms were held in that search, so it can miss a state that is lower only once they have moved. For the states that count it found none more than 0.03 eV lower.", "With r²SCAN, VASP also relaxed the states that are stable or nearly so in a larger supercell, of 128 atoms whose images lie 11.8 Å apart, and corrected them likewise. That changed their energies by +0.07 eV at +1, +0.10 eV at 0 and +0.10 eV at −1. DD-RSH-CAM wasn't run in that cell, and its energies at those charges are given the same changes. Any other charge takes the change of the nearest one that was repeated.", "As the Fermi level rises through the gap, the defect's charge goes from +1 to 0. (+1/0) lies 3.22 eV above the valence-band top and 2.77 eV below the conduction-band bottom. No negative state was found to be stable in the gap (though the crossing (0/−1) lies only 0.31 eV inside the conduction band).", "Counting from the valence-band top, the study from r²SCAN's energies, in HSE06's gap of 5.2 eV, has (+1/0) at 2.96 eV; (0/−1) at 5.21 eV. That puts (+1/0) 2.27 eV and (0/−1) 0.02 eV below HSE06's conduction-band bottom.", "At a charge of +1, it has 4 N at 2.14 to 2.18 Å, where Al had 4 N at 1.89 Å. At a charge of 0, with one unpaired electron and 95% of the atoms' spin on one Ce, it has 4 N at 2.23 to 2.29 Å, where Al had 4 N at 1.89 Å.", "The defect's own relaxation in DD-RSH-CAM gained 0.07 eV at +1, 0.02 eV at 0, 0.22 eV at −1, 0.07 eV at −2 and 0.07 eV at −3.", "At a charge of 0 the defect can capture a hole from the valence-band top, which frees 3.22 eV. The atoms then move, by 1.1 amu^½ Å in mass-weighted distance, and give 0.87 eV to phonons, so the emission peaks at 2.35 eV. Of that relaxation, 0.26 eV is the correction for the cell's size, mostly for the ions' polarisation beyond it. The motion and its forces are only those within the cell. By the forces that set off that motion, the phonons' mean energy is 83 meV, and so the Huang–Rhys factor is 10. That makes the band 0.63 eV wide at half its height in the cold, and 0.66 eV at 300 K. The two states' parabolas cross 1.6 eV up, which is the classical barrier to capture without light. Any error in DD-RSH-CAM's gap passes into these energies. Stiff modes rule the phonons' mean energy, so the Huang–Rhys factor is a lower bound. This isn't the light of a transition within Ce's own d or f shells, which wasn't calculated. This hybrid's light, as it's calculated here, wasn't checked against measurement.", "Where Ce has a partly filled d or f shell, its levels are less sure, since its starting structures and spins come from semilocal functionals, and a hybrid too can misplace such a shell. Spin–orbit coupling is left out, though it is strong in the f shell of Ce."]}, "run_times": ["HSE06 single point, with a search for lower states, in our DFT code, 2 runs (64 atoms): 99 to 1,849 s each on 8 vCPUs (AMD EPYC, Intel Xeon).", "HSE06 relaxation, with a search for lower states, in our DFT code, 6 runs (64 atoms): 53 to 1,220 s each on 8 vCPUs (AMD EPYC, Intel Xeon).", "HSE06 band edges of the host in our DFT code (16 atoms): 16 s on 16 vCPUs (AMD EPYC).", "HSE06 relaxation of the host's own cell in our DFT code (16 atoms): 155 s on 8 vCPUs (Intel Xeon).", "HSE06 band edges of the host in our DFT code (16 atoms): 84 s on 8 vCPUs (Intel Xeon).", "DD-RSH-CAM single point, with a search for lower states, in our DFT code, 2 runs (64 atoms): 124 to 367 s each on 8 vCPUs (AMD EPYC, Intel Xeon).", "DD-RSH-CAM relaxation, with a search for lower states, in our DFT code, 7 runs (64 atoms): 70 to 3,652 s each on 8 vCPUs (AMD EPYC, Intel Xeon).", "DD-RSH-CAM band edges of the host in our DFT code (16 atoms): 28 s on 16 vCPUs (AMD EPYC).", "DD-RSH-CAM relaxation of the host's own cell in our DFT code (16 atoms): 94 s on 8 vCPUs (AMD EPYC).", "DD-RSH-CAM band edges of the host in our DFT code (16 atoms): 79 s on 8 vCPUs (AMD EPYC).", "HSE06 single point of a reference in our DFT code, 2 runs (1 atoms): 12 to 41 s each on 8 vCPUs (AMD EPYC).", "r²SCAN single point, with a search for lower states, in our DFT code, 4 runs (64 atoms): 20 to 326 s each on 8 vCPUs (AMD EPYC, Intel Xeon).", "r²SCAN single point of a reference in our DFT code, 2 runs (1 atoms): 3 to 9 s each on 8 vCPUs (AMD EPYC).", "G₀W₀ of the host in our DFT code (16 atoms): 24 s on 16 vCPUs (AMD EPYC).", "G₀W₀ of a doped supercell in our DFT code (64 atoms): 31 s on 16 vCPUs (AMD EPYC)."]}